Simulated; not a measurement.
{"formula": "NbPtTe5", "space_group": "Cmcm", "property": "plasma frequency and Fermi velocity", "method": {"name": "r²SCAN+rVV10", "program": "The DFT code and BoltzTraP2 26.3.1", "known_error": "In our tests on 28 metals, its plasma frequencies missed the measured ones by 13% in the median and were mostly too high, most of all in the magnets Fe and FeSn, at 1.7 and 2.6 times the measured."}, "notes": ["BoltzTraP2 interpolated the bands from 1831 irreducible k-points. The sums over the Fermi surface are at 300 K, without spin–orbit coupling. The plasma frequency is Drude's, unscreened. All electrons are taken to have one mean free path λ, which isn't calculated. Correlations that make electrons heavier are left out."], "structure": {"cell": {"a": 3.748, "b": 13.556, "c": 15.494}, "sites": [["Pt", "4a", 0, 0, 0], ["Nb", "4c", 0, 0.4907, 0.25], ["Te", "4c", 0, 0.8332, 0.25], ["Te", "8f", 0, 0.1015, 0.1478], ["Te", "8f", 0, 0.3915, 0.0807]], "relaxed_in": "r²SCAN+rVV10", "starting_structure": "a calculated one, made by putting other elements into a structure from the Materials Project or the Crystallography Open Database and relaxing it with the learned potential PET-OMat"}, "values": {"plasma_frequency_eV": 3.04, "rms_fermi_velocity_1e5_m_per_s": 7.04, "resistivity_times_mean_free_path_1e-16_ohm_m2": 39.4, "lowest_plasma_frequency_eV": 0.96, "highest_plasma_frequency_eV": 4.14, "resistivity_times_mean_free_path_along_best_axis_1e-16_ohm_m2": 23.1, "resistivity_times_mean_free_path_along_worst_axis_1e-16_ohm_m2": 270}, "ground_state": {"method": "r²SCAN+rVV10", "program": "dft", "energy_above_hull_meV_per_atom": 0, "magnetic_order": "none"}, "notes_on_the_results": {"notes": ["The plasma frequency is 4.14 eV along a, 3.12 along c and 0.96 along b, with a root mean square of 3.04. On their own k-mesh, these sums have 0.20 states per eV and atom at the Fermi level.", "The resistivity times λ is 23.1 × 10⁻¹⁶ Ω m² along a, 34.2 along c and 270 along b, with a harmonic mean of 39.4."]}, "run_times": {"this_property": ["r²SCAN+rVV10 single point with band energies, 10 runs (14 atoms, 225 k-points): from 16 s (bands at 54 k-points) to 80 s (bands at 916 k-points) on 16 vCPUs (AMD EPYC), summing to 7.1 min.", "BoltzTraP2, band interpolation and Boltzmann transport, 5 runs (14 atoms, 7 bands): from 2 s (54 irreducible k-points) to 25 s (1,831 irreducible k-points) on 4 vCPUs (Intel Xeon), summing to 39 s.", "Together these used 1.9 vCPU-hours."]}}